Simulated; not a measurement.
{"formula": "CaY", "space_group": "P3m1", "property": "plasma frequency and Fermi velocity", "method": {"name": "r²SCAN", "program": "The DFT code and BoltzTraP2 26.3.1", "known_error": "In our tests on 28 metals, its plasma frequencies missed the measured ones by 13% in the median and were mostly too high, most of all in the magnets Fe and FeSn, at 1.7 and 2.6 times the measured."}, "notes": ["BoltzTraP2 interpolated the bands from 4577 irreducible k-points. The sums over the Fermi surface are at 300 K, without spin–orbit coupling. The plasma frequency is Drude's, unscreened. All electrons are taken to have one mean free path λ, which isn't calculated. Correlations that make electrons heavier are left out.", "These are the figures of the magnetic order that is given, and can change much with that order.", "The remaining notes are on the crystal's structure and ground state.", "r²SCAN can give a metal moments that are too large, or that the real one lacks, and can choose the wrong order."], "caution": "The crystal's structure or ground state is in some doubt; see the notes after the results.", "structure": {"cell": {"a": 3.738, "c": 12.494}, "sites": [["Ca", "1a", 0, 0, 0], ["Ca", "1b", "1/3", "2/3", 0.2687], ["Y", "1a", 0, 0, 0.5237], ["Y", "1c", "2/3", "1/3", 0.7485]], "relaxed_in": "r²SCAN", "starting_structure": "a calculated one from the Alexandria database"}, "values": {"plasma_frequency_eV": 1.23, "rms_fermi_velocity_1e5_m_per_s": 2.22, "resistivity_times_mean_free_path_1e-16_ohm_m2": 79.7, "lowest_plasma_frequency_eV": 0.5, "highest_plasma_frequency_eV": 1.47, "resistivity_times_mean_free_path_along_best_axis_1e-16_ohm_m2": 57.6, "resistivity_times_mean_free_path_along_worst_axis_1e-16_ohm_m2": 346}, "ground_state": {"method": "r²SCAN", "program": "dft", "energy_above_hull_meV_per_atom": 58, "magnetic_order": "antiferromagnetic", "kind_of_order_is_decided_in_this_method": false}, "notes_on_the_results": {"notes": ["The plasma frequency is 1.47 eV in the ab plane and 0.50 along c, with a root mean square of 1.23. On their own k-mesh, these sums have 0.45 states per eV and atom at the Fermi level.", "The resistivity times λ is 57.6 × 10⁻¹⁶ Ω m² in the ab plane and 346 along c, with a harmonic mean of 79.7.", "The remaining notes are on the crystal's structure and ground state.", "Another structure of this formula, one from Alexandria in space group R-3m, lies 13 meV per atom below the crystal.", "The magnetic order is undecided, since the lowest states are too close to rank with confidence."]}, "run_times": {"this_property": ["r²SCAN single point with band energies, 16 runs (8 atoms, 900 k-points, spin-polarised): from 78 s (bands at 234 k-points) to 3.5 min (bands at 915 k-points) on 16 vCPUs (Intel Xeon), summing to 35 min.", "BoltzTraP2, band interpolation and Boltzmann transport, 5 runs (8 atoms, 24 bands): from 5 s (40 irreducible k-points) to 22 s (1,671 irreducible k-points) on 4 vCPUs (AMD EPYC), summing to 47 s.", "BoltzTraP2, band interpolation and Boltzmann transport (8 atoms, 24 bands, 4,577 irreducible k-points): 94 s on 32 vCPUs (Intel Xeon).", "Together these used 10 vCPU-hours."]}}